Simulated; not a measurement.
{"property": "capture of carriers at a defect's level", "host": "β-Ga₂O₃", "formula": "Ga2O3", "space_group": "C2/m", "defect": "N on a site of O next to Zn on a site of Ga", "symbol": "N_O–Zn_Ga", "level": "(-1/-2)", "lies_on": "site 2 of Ga's 2 kinds (6 O at a mean 2.00 Å in the crystal) and site 2 of O's 3 kinds (4 Ga at a mean 2.01 Å in the crystal)", "method": "Every value is calculated by DFT, and not measured, in our plane-wave PAW DFT code. Each is under its method's name: the screened hybrid HSE06; DD-r²SCAN, which is r²SCAN with a share of 1/ε∞ = 0.265 of unscreened exact exchange; the middle-range hybrid HISS; or plain r²SCAN, whose gap is too narrow. The cell has 170 sites, on r²SCAN's lattice, with one mean-value k-point and smooth cutoffs centred on 510 eV (HSE06 and HISS) and 540 eV (DD-r²SCAN and r²SCAN). Each charge's start came from a search of many sites, shapes and spins in r²SCAN and HSE06, on an earlier build. HSE06 relaxed those starts. To find two states that a downhill path joins, one charge's structure is then given the other charge and relaxed. Each method relaxed both states at those spins, and followed each along the line through the minima, with closed shells kept unpolarised. Lower electronic states were searched for at both minima's structures, and not at the other points. The points take a looser SCF tolerance than the default, which moved a test's energy by under 0.2 meV. Where the carrier leaves its orbital on the defect, the difference of the two curves is extended as a straight line. Levels have Kumagai and Oba's correction (Phys. Rev. B 89, 195205), and count from that method's own band edges. The ions beyond the cell are added, as a second vibration that a point charge displaces, to the relaxation energies, Huang–Rhys factors, light, barriers and cross-sections. Cross-sections follow Alkauskas, Yan and Van de Walle (Phys. Rev. B 90, 075202), on each method's anharmonic curves. All take HSE06's electron–phonon coupling with the bands within 26 meV of the edge, uncorrected for the cell's charge, and a point charge's Sommerfeld factor at HSE06's harmonic mean mass. That analysis is by our own code. There is no spin–orbit coupling, dispersion term, vibrational entropy or narrowing of the gap by vibrations.", "lab_check": {"result": "This kind missed most of the marks that were set before it was compared with measurements. Only its levels passed. The figures are HSE06's, mostly for Si, Ge and GaN, and no gate oxide or silicon nitride was checked.", "levels": "Passed in HSE06 and DD-r²SCAN, and missed in the other two. 55 of 57 were found, and missed by 0.13 eV on average (10% of the gap), and by up to 0.67. DD-r²SCAN's missed by 0.13, HISS's by 0.18 and r²SCAN's by 0.28. Differences within a host missed by 0.14 eV, which is 90% of their mean size, though those over 0.2 eV had the right sign in 93% of pairs. The only three in oxides (Ga₂O₃ and ZnO) were all about 0.4 eV too shallow (34 to 71% of their depth). HSE06's gaps of GaN and AlN are 8% too narrow, and the other hybrids' 5 to 16% too wide. Oxides' gaps may be further off.", "relaxation_energies": "Missed. 20 were too large by 0.17 eV on average (53% of the measured mean), as an offset and not a factor, and the other hybrids' were larger still. In GaN about 0.07 eV of that comes from how the measured ones are defined. Changes within a host were good to 28%, and those over 0.1 eV had the right sign in 96% of pairs. Ten phonon energies were 37% too low, largely as they leave out the ions beyond the cell.", "light": "Missed. All 16 energies were too low, by 0.45 eV on average (17%; DD-r²SCAN's missed by 12% and HISS's by 11%) and by up to 1.3 in ZnO, though changes over 0.2 eV within a host all had the right sign. Ten widths in GaN were within 11% on average, but their order was unreliable.", "cross_sections": "Missed badly. 30 of 44 got a value. The 16 that release under three times their relaxation energy were off by a median factor of 10, and by up to 10⁵. The other 14 were off by a median factor of about 6,000, and by up to 10¹⁰ or more, nearly all too low, as were all 7 at attractive centres.", "barriers": "Missed. The cross-sections' own had a value for only 11, which missed by 0.02 eV on average, or as much as their size. Of the 16 classical barriers on the curves, 8 were under 0.1 eV, and the rest were 0.12 to 2.3 eV. So a high barrier or a small cross-section here doesn't show that the real capture is slow."}, "known_error": "A random sample, of 69 levels of 25 defects, was repeated in HSE06 in a cell about twice as large, at one k-point. In gaps over 2 eV the levels moved by 0.3% of the gap on average, the relaxation energies by 1.5% of their mean and the barriers by 5% of theirs. In narrower gaps those were 1.3%, 7% and 27%, the last mostly in a few cases. Cross-sections typically moved under twofold, but at worst by over 10⁵ (in Ge). By the later, fuller set of those repeats, about one in nine distances between the minima, and one in seven Huang–Rhys factors, moved by 10% or more. Searching 26 crossings in all coordinates changed their barriers by about 20% of their mean, and lowered 5 by over 0.1 eV. In a small cell, VASP's HSE06 repeated 172 sums of the two relaxation energies to 0.3% of their mean in the wider gaps, and to 0.5% in the narrower. In one more it ended in another electronic state, and was 55% higher. A barrier that rests on an extended curve is rough. Searching 61 defects again, with three times the random moves, found a lower state at 7 of their 183 stable charges (4%).", "definitions": "Q is the mass-weighted distance along the straight line from the higher charge's minimum (x = 0) to the lower's (x = 1). A charge's relaxation energy is its energy at the other's structure above its own minimum. Its phonon energy is from the cell's curvature along Q about that minimum, and its Huang–Rhys factor counts the phonons in its relaxation. A barrier on the curves is the least classical energy at which the two states meet, with the carrier at its band's edge. Tunnelling or a crossing off the line can make a real activation energy far lower, and a repulsive centre's field adds to it. Marcus's is (released − λ)²/4λ, for the mean relaxation energy λ, where the two are within twofold. A capture is inverted if it releases more than the final charge's relaxation energy. Light's energies are vertical ones, between the level and that band's edge. They're given where they lie in the gap and both charges keep the carrier on the defect, and don't show that it glows. A width is at half height, for a Gaussian. It takes one vibration along the line for all those in the cell, and so is narrower than they would give wherever soft and stiff ones both take part. A cross-section is for direct capture by many phonons alone, into one final structure, and is the coefficient over √(3kT/m), with the density-of-states mass. It leaves out capture through excited or hydrogen-like states, other vibrations, Auger capture and light, so a real one can be far larger. The carrier is taken to be in its band, though many oxides trap holes by themselves. A host's atom between the sites, with an empty site beside it, has sometimes just swung aside by about 1 Å, with its bonds whole. A small v is a vacancy.", "notes_with_values_in_HSE06_unless_they_name_another_method": ["In this host HSE06 traps a hole with no defect, about 0.24 eV from its band's edge. So a defect binds one only by as much as its level is deeper than that.", "Some of these results are doubtful; see the notes after them."], "band_gap_eV": {"HSE06": 4.21, "DD-r²SCAN": 5.54, "HISS": 5.39, "r²SCAN": 3.02}, "level_above_valence_band_eV": {"HSE06": 2.74, "DD-r²SCAN": 3.56, "HISS": 3.41, "r²SCAN": 2.03}, "distance_between_the_minima_u½Å": {"HSE06": 2.49, "DD-r²SCAN": 2.69, "HISS": 2.82, "r²SCAN": 2.11}, "longest_move_of_an_atom_Å": {"HSE06": 0.17, "DD-r²SCAN": 0.2, "HISS": 0.21, "r²SCAN": 0.14}, "part_of_each_relaxation_energy_from_ions_beyond_the_cell_eV": 0.3, "states": [{"charge": -1, "net_spin_μB": 1, "structure_in_HSE06": "One N lies on a 4-fold site of O, with 3 Ga at 1.88 to 2.01 Å and 1 Zn at 2.23 Å. One Zn lies on a 6-fold site of Ga, with 5 O at 1.97 to 2.19 Å and 1 N at 2.23 Å. Those two atoms are 2.23 Å apart.", "relaxation_energy_eV": {"HSE06": 1.0, "DD-r²SCAN": 1.14, "HISS": 1.21, "r²SCAN": 0.82}, "phonon_energy_meV": {"HSE06": 31, "DD-r²SCAN": 31, "HISS": 31, "r²SCAN": 32}, "Huang_Rhys_factor": {"HSE06": 26.0, "DD-r²SCAN": 31.0, "HISS": 33.0, "r²SCAN": 20.0}}, {"charge": -2, "net_spin_μB": 0, "structure_in_HSE06": "One N lies on a 4-fold site of O, with 3 Ga at 1.83 to 1.94 Å and 1 Zn at 1.99 Å. One Zn lies on a 6-fold site of Ga, with 1 N at 1.99 Å and 5 O at 2.04 to 2.33 Å. Those two atoms are 1.99 Å apart.", "relaxation_energy_eV": {"HSE06": 1.14, "DD-r²SCAN": 1.28, "HISS": 1.35, "r²SCAN": 0.92}, "phonon_energy_meV": {"HSE06": 35, "DD-r²SCAN": 36, "HISS": 36, "r²SCAN": 35}, "Huang_Rhys_factor": {"HSE06": 28.0, "DD-r²SCAN": 31.0, "HISS": 33.0, "r²SCAN": 22.0}}], "electron_capture": {"reaction": "N_O–Zn_Ga(-1) + e⁻ → N_O–Zn_Ga(-2)", "centre": "repulsive", "energy_released_eV": {"HSE06": 1.47, "DD-r²SCAN": 1.99, "HISS": 1.98, "r²SCAN": 0.99}, "barrier_on_the_curves_eV": {"HSE06": 0.02, "HISS": 0.07, "r²SCAN": 0.0}, "Marcus's_barrier_eV": {"HSE06": 0.04, "DD-r²SCAN": 0.12, "HISS": 0.1, "r²SCAN": 0.0}, "emitted_light_eV": {"HSE06": 0.33, "DD-r²SCAN": 0.71, "HISS": 0.63, "r²SCAN": 0.07}, "its_width_at_0_K_eV": {"DD-r²SCAN": 0.56}, "absorbed_light_that_frees_the_carrier_eV": {"HSE06": 2.47, "DD-r²SCAN": 3.13, "HISS": 3.2, "r²SCAN": 1.82}, "direct_multiphonon_cross_section_at_300_K_cm²": {"HSE06": 9.2e-19, "DD-r²SCAN": 1.5e-19, "HISS": 2.9e-19, "r²SCAN": 1.2e-18}, "its_range_among_the_hybrids_in_decades": 0.8, "in_HSE06": {"coupling_eV_per_u½Å": 0.0028, "coupling_taken_at": "N_O–Zn_Ga(-2)", "Sommerfeld_factor_at_300_K": 0.029, "coefficient_at_300_K_cm³_per_s": 2.1e-11, "cross_section_cm²": {"150 K": 3e-19, "450 K": 1.5e-18}, "its_activation_energy_near_300_K_eV": 0.03}}, "hole_capture": {"reaction": "N_O–Zn_Ga(-2) + h⁺ → N_O–Zn_Ga(-1)", "centre": "attractive", "energy_released_eV": {"HSE06": 2.74, "DD-r²SCAN": 3.56, "HISS": 3.41, "r²SCAN": 2.03}, "barrier_rests_on_an_extended_curve_in": "r²SCAN", "Marcus's_barrier_eV": {"HSE06": 0.65, "DD-r²SCAN": 1.13, "HISS": 0.88, "r²SCAN": 0.38}, "emitted_light_eV": {"HSE06": 1.73, "DD-r²SCAN": 2.41, "HISS": 2.19, "r²SCAN": 1.2}, "its_width_at_0_K_eV": {"HSE06": 0.49, "DD-r²SCAN": 0.51, "HISS": 0.52, "r²SCAN": 0.46}, "absorbed_light_that_frees_the_carrier_eV": {"HSE06": 3.88, "DD-r²SCAN": 4.84, "HISS": 4.76, "r²SCAN": 2.95}, "doubts_on_the_cross_section": "An attractive centre often captures much faster through its hydrogen-like states.", "direct_multiphonon_cross_section_at_300_K_cm²": {"HSE06": 6.8e-22, "DD-r²SCAN": "under 1e-24", "HISS": "under 1e-24", "r²SCAN": 1.9e-18}, "in_HSE06": {"coupling_eV_per_u½Å": 0.0084, "coupling_taken_at": "N_O–Zn_Ga(-1)", "Sommerfeld_factor_at_300_K": 56.0, "coefficient_at_300_K_cm³_per_s": 4.1e-15, "cross_section_cm²": {"150 K": 1.7e-22, "450 K": 4.9e-21}, "its_activation_energy_near_300_K_eV": 0.1}}, "agreement_between_methods": {"the_level_lies": {"in the gap's upper half": "HSE06, DD-r²SCAN, HISS and r²SCAN"}, "the_lower_barrier_on_the_curves_is": {"the electron's": "HSE06, DD-r²SCAN, HISS and r²SCAN"}, "the_electron's_capture_is": {"inverted": "HSE06, DD-r²SCAN, HISS and r²SCAN"}, "the_hole's_capture_is": {"inverted": "HSE06, DD-r²SCAN, HISS and r²SCAN"}, "range_of_λ_among_the_hybrids_as_percent_of_its_mean": 18}, "atoms_in_HSE06": {"orbital_that_takes_the_carrier": "By Löwdin's projections at x = 0.5 and one k-point, which can make like atoms differ, it has 65% on N1 (mostly p) and 7% on Zn1 (mostly d), and 1% on the half of the atoms that is furthest from the defect.", "bonds_and_near_distances_that_change_most_Å_from_-1_to_-2": ["N1–Zn1 2.229 → 1.994", "O5–Zn1 2.185 → 2.331", "O4–Zn1 2.181 → 2.326", "O1–Zn1 1.970 → 2.048", "Ga3–N1 2.011 → 1.938", "Ga2–N1 2.011 → 1.938"], "columns": "atom | place at x = 0, in Å from the defect's middle | move to x = 1, in Å | moments at x = 0 and 1, in μB | Bader charges likewise", "nearest_atoms": ["N1 | 1.04 0.00 0.41 | -0.11 0.00 -0.02 | 0.68 0.00 | -1.23 -1.65", "Zn1 | -1.04 0.00 -0.41 | 0.17 0.00 -0.05 | 0.07 0.00 | 1.40 1.34", "Ga1 | 2.26 0.00 -1.02 | -0.06 0.00 0.10 | 0.03 0.00 | 1.91 1.88", "O1 | -2.98 0.00 -0.74 | 0.08 0.00 0.01 | 0.00 0.00 | -1.33 -1.33", "Ga2 | 0.73 -1.50 1.71 | 0.00 0.05 -0.05 | 0.02 0.00 | 2.01 1.99", "Ga3 | 0.73 1.50 1.71 | 0.01 -0.05 -0.05 | 0.02 0.00 | 2.01 1.98", "O2 | -0.56 -1.59 -1.56 | -0.03 -0.07 -0.05 | 0.03 0.00 | -1.32 -1.34", "O3 | -0.56 1.59 -1.56 | -0.03 0.07 -0.05 | 0.03 0.00 | -1.32 -1.34", "O4 | -1.14 1.61 1.06 | -0.02 0.10 0.02 | 0.02 0.00 | -1.34 -1.35", "O5 | -1.14 -1.61 1.06 | -0.02 -0.10 0.03 | 0.02 0.00 | -1.34 -1.35"]}, "curves_in_HSE06": {"columns": "x | Q in u½Å | the cell's energy in eV above its own minimum, of N_O–Zn_Ga(-1) | of N_O–Zn_Ga(-2). Brackets mark a point that the curve leaves out, as one charge's electrons are changing their state there or before it, and a dash one that wasn't obtained.", "points": ["-1.88 | -4.69 | 2.601 | (5.908)", "-1.38 | -3.45 | 1.402 | 4.298", "-0.91 | -2.27 | 0.603 | 2.875", "-0.44 | -1.11 | 0.142 | 1.699", "0.00 | 0.00 | 0.000 | 0.844", "0.25 | 0.62 | 0.045 | 0.484", "0.50 | 1.25 | 0.178 | 0.220", "0.75 | 1.87 | 0.399 | 0.056", "1.00 | 2.49 | 0.707 | 0.000", "1.40 | 3.48 | 1.377 | 0.151", "1.78 | 4.45 | 2.262 | 0.616", "2.55 | 6.35 | (4.761) | 2.623"]}, "host_crystal": {"primitive_cell_Å": ["0.0000 3.0398 0.0000", "-1.3888 0.0000 5.6410", "6.1283 -1.5199 0.0022"], "supercell_matrix": [[-2, -2, -1], [-4, 1, 0], [1, -1, -2]], "nearest_image_Å": 12.6, "means_over_directions_in_r²SCAN": {"optical_permittivity": 3.78, "static_permittivity": 11.0, "mean_longitudinal_optical_phonon_meV": 80}, "masses_of_one_band_and_valley_in_HSE06": {"electron": {"density_of_states": 0.27, "harmonic_mean": 0.27}, "hole": {"density_of_states": 3.7, "harmonic_mean": 3.6}}}, "notes_on_the_results": {"notes_with_values_in_HSE06_unless_they_name_another_method": ["This N_O–Zn_Ga(-1) lies 0.39 eV above the lowest that was found at that charge, which lies on site 2 of Ga's 2 kinds (6 O at a mean 2.00 Å in the crystal) and site 3 of O's 3 kinds (3 Ga at a mean 1.87 Å in the crystal). The level between the two charges' lowest states, which needs a change of site, is at 3.13 eV from the valence band's edge.", "In the search for starts this pair at -1 and -2 lay above its separated parts at every Fermi level, so there it isn't bound, and would last only while they can't move."]}, "run_times": ["HSE06 relaxation and search for lower electronic states in our DFT code, 4 runs (170 atoms): 26 to 35 s each on one H100.", "HSE06 in our DFT code: both charges' relaxations, the points of both curves, and the searches for lower electronic states (170 atoms): 207 s on one H100.", "HSE06 relaxation of the perfect supercell, and band edges in the primitive cell, in our DFT code (170 atoms): 19 s on one H200.", "HSE06 electron–phonon couplings with the band edges in our DFT code (170 atoms): 173 s on one H100.", "DD-r²SCAN in our DFT code: both charges' relaxations, the points of both curves, and the searches for lower electronic states (170 atoms): 302 s on one H100.", "DD-r²SCAN relaxation of the perfect supercell, and band edges in the primitive cell, in our DFT code (170 atoms): 17 s on one H200.", "HISS in our DFT code: both charges' relaxations, the points of both curves, and the searches for lower electronic states (170 atoms): 312 s on one H100.", "HISS relaxation of the perfect supercell, and band edges in the primitive cell, in our DFT code (170 atoms): 51 s on one H200.", "r²SCAN in our DFT code: both charges' relaxations, the points of both curves, and the searches for lower electronic states (170 atoms): 1,007 s on 32 vCPUs (AMD EPYC 9755).", "r²SCAN relaxation of the perfect supercell, and band edges in the primitive cell, in our DFT code (170 atoms): 20 s on 32 vCPUs (AMD EPYC)."]}